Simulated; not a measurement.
{"formula": "Ca3MgNi2", "space_group": "C2/m", "property": "optical response and colour of a metal", "method": {"name": "r²SCAN+rVV10", "program": "dft", "known_error": "In our tests on 21 metals, its reflectance near 633 nm missed the measured one by 4 percentage points in the median, but by 19 to 28 in copper, TiN and AuAl₂, and in an earlier test by 38 in VN."}, "notes": ["The spectrum is that of independent particles, without local fields or spin–orbit coupling. The free electrons' damping isn't calculated, but taken as 0.1 eV. The transitions between bands are smeared by 0.1 eV, and their lifetimes, which would smooth peaks and dips, are left out.", "A reflectance is a flat surface's at normal incidence, and the colour is that of its mirror reflection in daylight. They and ε are means over polarisations. The film is free-standing and has that mean ε, and the sunlight is AM1.5G. The sphere is far smaller than the wavelength, and a value for a range is a mean over photon energy. The dip is the lowest clear local minimum from 390 to 750 nm, and its place is only rough.", "The lowest plasmon is taken as the first energy at which ε₁ rises through zero with an ε₂ under 2, or under 5 if that zero is sharp. The strongest peak of energy loss can lie far higher. Over 8 eV ε₁ often grazes zero, so the plasmon can be many eV wide, and another zero could have counted. Its energy hasn't been tested against measurement."], "structure": {"cell": {"a": 17.263, "b": 3.927, "c": 10.709, "beta": 118.31}, "sites": [["Ca", "4i", 0.0895, 0, 0.3957], ["Ca", "4i", 0.1066, 0, 0.995], ["Ca", "4i", 0.3525, 0, 0.2651], ["Mg", "4i", 0.2933, 0, 0.7228], ["Ni", "4i", 0.2585, 0, 0.9495], ["Ni", "4i", 0.2687, 0, 0.4634]], "relaxed_in": "r²SCAN+rVV10", "starting_structure": "a calculated one from the Alexandria database"}, "values": {"unscreened_plasma_energy_of_free_electrons_eV": 3.03, "least_unscreened_plasma_energy_over_polarisations_eV": 2.72, "polarisation_of_plasmon_and_onset": "in the direction in which the crystal conducts best", "lowest_plasmon_eV": 10.02, "interband_onset_eV": null, "reflectance_percent": {"450 nm": 48, "550 nm": 52, "633 nm": 56, "650 nm": 57}, "permittivity_at_633_nm": {"ε1": -5.5, "ε2": 9.4}, "dip_in_reflectance": {"wavelength_nm": 410, "reflectance_percent": 47}, "interband_ε2": {"0.5 eV": 73, "0.75 eV": 40, "1 eV": 26, "1.25 eV": 16, "1.5 eV": 11, "2 eV": 9.1, "3 eV": 6.5, "5 eV": 2.5}, "plasmonic_quality_−ε1/ε2_at_633_nm": 0.59, "colour_CIELAB": {"L*": 78, "a*": 1, "b*": 4, "C*": 5}, "sunlight_absorbed_by_an_opaque_piece_percent": 37, "daylight_through_a_10_nm_film_percent": 44, "width_of_hyperbolic_range_eV": 0.0, "absorption_of_a_small_sphere_in_water_um2_per_um3": {"400 to 700 nm": 33, "700 to 1350 nm": 8.3}, "mean_interband_ε2_from_800_to_2500_nm": 30}, "ground_state": {"method": "r²SCAN+rVV10", "program": "dft", "energy_above_hull_meV_per_atom": 42, "magnetic_order": "none"}, "notes_on_the_results": {"notes": ["The free electrons' plasma energy is 3.03 eV (3.4 at 50° from c, 2.9 along b and 2.7 at 21° from a). The plasmon is given for light polarised in the direction in which the crystal conducts best. With the transitions between bands, the lowest plasmon lies at 10.02 eV, where that polarisation's ε₁ rises through zero and ε₂, with the free electrons' part, is 0.61.", "For light polarised in the direction in which the crystal conducts best, the ε₂ of the transitions between bands is already over 1 at 0.3 eV, the lowest energy that is looked at, so no onset is given. A clear window, in which it stays under 1 just above the plasmon, is looked for only where the plasmon lies under 5 eV.", "At 633 nm, by axis, ε is −7.9 + 10i at 6° from c, −5.6 + 11i along b and −3.1 + 7.3i nearly perpendicular to the bc plane. Depending on the polarisation, the reflectance runs from 49 to 63%, a contrast of 14 points.", "The absorption of a small sphere of it in water has no strong, clear peak between 0.5 and 5 eV, but rises to 110 μm² per μm³ by 5 eV. The sphere's plasmon needs ε₁ near −3.5 and a small ε₂.", "From 7.83 eV to 8 eV, the highest that is looked at, ε₁ is negative for one polarisation and positive for another. But to count as hyperbolic it has to be larger in size than ε₂ in both, and no such range is 0.05 eV wide. Within that stretch it comes nearest at 7.92 eV, where ε is −0.57 + 1.1i perpendicular to the bc plane and 0.07 + 1.2i along c."]}, "run_times": {"this_property": ["r²SCAN+rVV10 single point with independent-particle optics (12 atoms, 225 k-points, 215 bands, k·p interpolation between the k-points): 85 s on 16 vCPUs (AMD EPYC)."]}}